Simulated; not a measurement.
{"formula": "Zr2Al3C4", "space_group": "P6_3/mmc", "property": "electron–phonon coupling and superconductivity", "method": {"name": "An attempt at harmonic phonons and their coupling to the electrons by linear response in r²SCAN, without spin–orbit coupling", "program": "dft", "known_error": "In our tests, several metals that have been made had an imaginary phonon in PBEsol, and of the 48 that didn't, three had one in r²SCAN."}, "values": {"electron_phonon_coupling_lambda": null, "superconducting_temperature_K": null}, "structure": {"cell": {"a": 3.349, "c": 22.228}, "sites": [["Zr", "4f", "1/3", "2/3", 0.5587], ["Al", "2c", "1/3", "2/3", 0.25], ["Al", "4e", 0, 0, 0.1597], ["C", "2a", 0, 0, 0], ["C", "2b", 0, 0, 0.25], ["C", "4f", "1/3", "2/3", 0.1289]], "relaxed_in": "r²SCAN", "starting_structure": "a calculated one from the Materials Project"}, "ground_state": {"method": "r²SCAN", "program": "dft", "energy_above_hull_meV_per_atom": 0, "magnetic_order": "none"}, "notes_on_the_results": {"notes": ["No value is given. In r²SCAN it has an imaginary harmonic phonon, of 7.8i meV at q = (0.25, 0.25, 0) in the reciprocal axes of the cell that is given. The crystal may distort, or be held by its atoms' own motion, or the functional may be wrong. In that phonon, Al has 79% of the atoms' mean square displacement and C 20%. That displacement is 87% along c and 13% in the plane of a and b. Of the mean square motion between Al and its nearest neighbours (C), 1% is along the bonds and the rest across them."]}, "run_times": {"this_property": ["r²SCAN single point (18 atoms, 49 k-points): 7 s on 4 vCPUs (AMD EPYC).", "r²SCAN single point (18 atoms, 675 k-points): 9 s on 16 vCPUs (AMD EPYC).", "r²SCAN relaxation (18 atoms, 242 k-points, 4 steps): 9 s on 16 vCPUs (AMD EPYC).", "r²SCAN DFPT electron–phonon coupling with its ground state, Boltzmann resistivity and Eliashberg equations, stopped early after an imaginary phonon (18 atoms, 128 k-points, 16-point q-mesh): 1.8 min on 60 vCPUs (Intel Xeon).", "Together these used 1.9 vCPU-hours."]}}